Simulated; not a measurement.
{"formula": "TiMo", "space_group": "Imma", "property": "relaxed structure and formation energy", "method": {"name": "r²SCAN", "program": "dft", "known_error": "On alloys and other crystals with few anions or none in our tests, it missed measured formation enthalpies by 0.05 eV per atom and volumes by 1.5% on average. Its competing phases and elements may have used one too. Put on one zero, their energies agreed within 0.13 meV per atom in nine of ten, but about one magnetic run in fifty ended in another state."}, "notes": ["A learned potential took the relaxation's first steps, and DFT finished it. No distortion of lower symmetry was looked for, except any that an order of spins or orbitals brings, so the crystal may be unstable against one.", "The hull is built from a list of measured and predicted phases of these elements, in the same method. Most of those were relaxed by a learned potential and then loosely by DFT, which in a few left the potential's cell as it was.", "In our tests the cohesive energies of 22 transition metals missed by 0.4 eV per atom on average, and a compound carries its elements' errors in proportion.", "The states at the Fermi level are averaged over about 0.1 eV.", "The formation energy is relative to ω-Ti (lower in r²SCAN than its usual form) and bcc Mo."], "structure": {"cell": {"a": 3.168, "b": 4.469, "c": 9.026}, "sites": [["Ti", "4e", 0, 0.25, 0.1152], ["Mo", "4e", 0, 0.25, 0.6366]], "relaxed_in": "r²SCAN", "before_relaxation": {"source": "a calculated one from the Alexandria database", "space_group": "Imma", "cell": {"a": 3.166, "b": 4.482, "c": 9.06}, "sites": [["Ti", "4e", 0, 0.25, 0.1158], ["Mo", "4e", 0, 0.25, 0.6345]]}}, "values": {"formation_energy_eV_per_atom": -0.112, "energy_above_hull_meV_per_atom": 6, "cohesive_energy_eV_per_atom": 5.27, "band_gap_eV": 0.0, "states_at_fermi_level_per_eV_per_atom": 1.11, "unenhanced_sommerfeld_coefficient_mJ_per_K2_per_mol_of_atoms": 2.62, "density_g_per_cm3": 7.48, "volume_Å3_per_atom": 15.97, "magnetic_order": "none", "dimensions_of_bonding": 3, "is_polar": false, "nearest_neighbours_Å": {"Mo–Mo": 2.59, "Ti–Mo": 2.75}, "neighbours": {"Ti": "8 Mo (4 at 2.75, 2 at 2.77 and 2 at 3.16 Å) and 6 Ti (2 at 2.90, 2 at 3.05 and 2 at 3.17 Å)", "Mo": "6 Mo (2 at 2.59, 2 at 3.17 and 2 at 3.33 Å) and 8 Ti (4 at 2.75, 2 at 2.77 and 2 at 3.16 Å)"}, "lowest_mixture_of_other_formulas": [{"formula": "Ti3Mo2", "space_group": "R-3m", "share_of_atoms": 0.625, "formation_energy_eV_per_atom": -0.101, "structure_is_by_analogy": true}, {"formula": "TiMo2", "space_group": "I4/mmm", "share_of_atoms": 0.375, "formation_energy_eV_per_atom": -0.147, "structure_is_from": "OQMD"}], "energy_above_that_mixture_meV_per_atom": 6}, "notes_on_the_results": {"notes": ["Another structure of this formula, one from the Materials Project in space group Cmmm, lies 48 meV per atom above the crystal.", "The relaxed crystal is itself among the listed phases, one from Alexandria.", "No lower state came from starting with parallel or opposed spins."]}, "run_times": {"relaxation_and_ground_state": ["r²SCAN single point, 15 runs: from 6 s (4 atoms, 480 k-points, light settings) to 20 s (8 atoms, 240 k-points, spin-polarised, light settings) on 4 vCPUs (AMD EPYC), summing to 3.4 min.", "r²SCAN relaxation (4 atoms, 560 k-points, 6 steps): 13 s on 4 vCPUs (AMD EPYC).", "r²SCAN relaxation (4 atoms, 3,456 k-points, 7 steps): 18 s on 16 vCPUs (AMD EPYC).", "r²SCAN single point with band energies (4 atoms, 648 k-points, bands at 520 k-points): 16 s on 4 vCPUs (AMD EPYC).", "Together these used 20 vCPU-minutes."]}}